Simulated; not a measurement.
{"formula": "Ag3TaI2F6", "space_group": "C2/m", "property": "orbital make-up of the electronic states", "method": {"name": "r²SCAN, with Löwdin's projections of the states", "program": "our DFT code", "known_error": "In our tests on 61 crystals, our DFT code and VASP agreed within 0.05 eV on a centre and 1 point on a share nine times in ten, but another choice of orbitals often changes a share by 10 to 60% of itself, and typically moves a centre by 0.1 eV, or by 0.3 for an early metal's d and 0.7 for a metal's p."}, "notes": ["Our DFT code projects the states on free atoms' orbitals, made orthogonal by Löwdin's method, and our own script averages over energy, so counts and shares are approximate.", "A shell's centre is the mean energy of the middle 80% of its filled states, over all its element's atoms, and its marks are the means around their 10% and 90% points. Its count includes its share of the bonds, so a formally empty shell has one too.", "What a shell has below the lowest energy that is counted, as in the 2s bands of N, O and F, is left out, so its count can be short.", "Energies are from the valence-band top, and states are counted down to −12 eV. A shell may have gaps between its marks, so its centre is a mean and needn't be a level. Weight in a distant band can pull a mark far out, and the centre too.", "The shares of the highest filled and the lowest empty state are means over any states that are degenerate with them. Those within 0.3 eV can differ, since a flatter band nearby can outweigh that state.", "These states are calculated without spin–orbit coupling, which would split I 5p and Ta 5d.", "The remaining notes are on the crystal's structure and ground state.", "r²SCAN puts Cu's and Ag's filled d levels too high, so such a compound's gap is typically 1 to 2 eV too narrow, and can close."], "caution": "Some of these results are doubtful; see the notes after them.", "structure": {"cell": {"a": 14.233, "b": 7.379, "c": 4.848, "beta": 92.61}, "sites": [["Ag", "2a", 0, 0, 0], ["Ag", "4f", 0.25, 0.25, 0.5], ["Ta", "2d", 0, 0.5, 0.5], ["I", "4i", 0.1883, 0, 0.1265], ["F", "4i", 0.3884, 0, 0.7039], ["F", "8j", 0.0544, 0.3152, 0.732]], "relaxed_in": "r²SCAN", "starting_structure": "a calculated one from the Alexandria database"}, "values": {"filled_shells": {"Ag 4d": {"electrons_per_atom": 9.9, "centre_eV": -2.37, "lower_mark_eV": -3.6, "upper_mark_eV": -1.3}, "Ta 5d": {"electrons_per_atom": 2.0, "centre_eV": -6.28, "lower_mark_eV": -6.8, "upper_mark_eV": -5.7}, "I 5p": {"electrons_per_atom": 5.3, "centre_eV": -2.14, "lower_mark_eV": -4.3, "upper_mark_eV": -0.5}, "F 2p": {"electrons_per_atom": 5.5, "centre_eV": -4.83, "lower_mark_eV": -6.5, "upper_mark_eV": -3.8}}, "shares_within_0.3_eV_of_the_valence_band_top_percent": {"I 5p": 51, "Ag 4d": 36, "F 2p": 1, "the rest": 12}, "shares_within_0.3_eV_of_the_conduction_band_bottom_percent": {"I 5p": 9, "Ta 5d": 5, "Ag 4d": 4, "F 2p": 2, "the rest": 81}, "shares_of_the_highest_filled_state_percent": {"I 5p": 47, "Ag 4d": 37, "F 2p": 2, "the rest": 14}, "shares_of_the_lowest_empty_state_percent": {"I 5p": 8, "Ag 4d": 4, "Ta 5d": 3, "F 2p": 1, "the rest": 85}}, "ground_state": {"method": "r²SCAN", "program": "our DFT code", "energy_above_hull_meV_per_atom": 2, "magnetic_order": "none"}, "notes_on_the_results": {"notes": ["The rest of the states lies in shells that aren't named, such as most elements' outer s, or in no orbital, as between the atoms. At the conduction-band bottom it is so large that the named shells are a poor description. Most metals' empty p shells aren't projected on, so their neighbours' counts and shares take in part of that weight."]}, "run_times": {"this_property": ["Our DFT code, r²SCAN single point with density of states (12 atoms, 80 k-points, 972-point k-mesh for the density of states): 50 s on 16 vCPUs (Intel Xeon)."]}}